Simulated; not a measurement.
{"formula": "Ba2PdP3", "space_group": "P2_1/c", "property": "surface energy and work function", "of": {"face": "(0 1 0)", "termination": "P, with PdP2 at 1.25 Å beneath it as cut"}, "method": {"name": "r²SCAN+rVV10 on a slab", "program": "dft", "known_error": "In our r²SCAN tests, work functions were 0.2 eV too low on average and up to 0.7 (37 faces of 16 crystals), and five elements' mean surface energies within 21% of measurement; compounds' are untested."}, "notes": ["The surface stress is rough: in our test on one face of a metal, it went from 0.8 to 1.9 N/m with the mesh and the thickness.", "The cut isn't flat, but goes round some atoms.", "The cut breaks 19.4 Ba–P (3.29 to 3.66 Å) and 4.8 Pd–P (2.36 to 2.37 Å) bonds per nm², for the two new faces together.", "The slab is bare and stoichiometric. A learned potential (PET-OMat) chose its cut and starting positions, from which r²SCAN+rVV10 relaxed it. A reconstruction may have been missed, and no other thickness was tried."], "structure": {"cell": {"a": 6.451, "b": 7.202, "c": 12.823, "beta": 91.89}, "sites": [["Ba", "4e", 0.1215, 0.2447, 0.1629], ["Ba", "4e", 0.3321, 0.749, 0.5609], ["Pd", "4e", 0.3843, 0.6002, 0.3065], ["P", "4e", 0.1847, 0.108, 0.9046], ["P", "4e", 0.1851, 0.0918, 0.4046], ["P", "4e", 0.403, 0.5731, 0.808]], "relaxed_in": "r²SCAN+rVV10", "starting_structure": "a calculated one from the Materials Project", "slab": {"atoms": 48, "thickness_A": 14.4, "surface_cell": {"a": 6.45, "b": 12.82, "gamma": 88.1}}}, "values": {"surface_energy_J_per_m2": 0.94, "work_function_eV": 4.03, "tensile_surface_stress_averaged_over_directions_N_per_m": 0.2, "outer_atoms_move_out_from_slab_middle_A": {"P": -0.01}}, "ground_state": {"method": "r²SCAN+rVV10", "program": "dft", "energy_above_hull_meV_per_atom": 0, "magnetic_order": "none"}, "run_times": {"this_property": ["The learned potential PET-OMat, first guess at the structure, which DFT may not use (24 atoms): 10 s on 4 vCPUs (AMD EPYC).", "The learned potential PET-OMat, screening and relaxations of candidate slabs, 3 runs (at most 112 atoms): from 35 s (1 face) to 4.8 min (14 faces) on 16 vCPUs (AMD EPYC), summing to 6.7 min.", "r²SCAN+rVV10 relaxation in a fixed cell, 3 runs (cell with vacuum): from 62 s (48 atoms, 15 k-points, 5 steps) to 2.1 min (24 atoms, 30 k-points, 6 steps) on 16 vCPUs (Intel Xeon), summing to 4.3 min.", "r²SCAN+rVV10 single point, 6 runs: from 47 s (48 atoms, 40 k-points, cell with vacuum) to 2.0 min (48 atoms, 45 k-points, cell with vacuum) on 16 vCPUs, summing to 7.7 min.", "Together these used 5.0 vCPU-hours.", "These runs were for 3 cuts of its faces together."]}}